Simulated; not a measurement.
{"formula": "CoSb2O6", "space_group": "P4_2/mnm", "property": "relaxed structure and ground state", "method": {"name": "AM05", "program": "VASP 6.6.1", "in_general": "The crystal is relaxed with density functional theory in VASP, a plane-wave PAW code, using AM05, a GGA functional, with spin. DFT starts from a learned potential's guess (PET-MAD or PET-OMat) where that lies near the starting structure, and from the starting structure too where the guess goes far. A few collinear magnetic orders are tried wherever a moment survives, and the relaxation keeps the starting symmetry unless such an order lowers it. All this is at 0 K, for perfectly ordered crystals, without zero-point energy, spin–orbit coupling, a Hubbard U or long-range dispersion forces. VASP gives the energies, forces and stresses, and our own optimiser moves the atoms and the cell, with the stress corrected for the finite cutoff.", "caveats": ["The ground state's runs didn't search the filling of the open d or f shell, so a state of lower energy, perhaps with a gap, may have been missed."]}, "values": {"volume_Å3_per_atom": 11.38, "density_g_per_cm3": 6.46, "band_gap_eV": 0.0, "magnetic_order": "antiferromagnetic", "net_spin_moment_μB_per_formula_unit": 0.0, "largest_atomic_spin_moment_μB": 2.47}, "structure": {"cell": {"a": 4.674, "c": 9.377}, "sites": [["Co", "2a", 0, 0, 0], ["Sb", "4e", 0, 0, 0.3325], ["O", "4f", 0.3052, 0.3052, 0], ["O", "8j", 0.3049, 0.3049, 0.3315]], "relaxed_in": "AM05", "starting_structure": "a measured one from the Crystallography Open Database", "before_relaxation": {"space_group": "P4_2/mnm", "cell": {"a": 4.65, "c": 9.276}, "sites": [["Co", "2a", 0, 0, 0], ["Sb", "4e", 0, 0, 0.3358], ["O", "4f", 0.3082, 0.3082, 0], ["O", "8j", 0.3026, 0.3026, 0.3264]]}}, "measured": ["Measured at an unlisted temperature: a = 4.650 Å and c = 9.276 Å (Reimers et al., Journal of Solid State Chemistry 83, 20, 1989; COD 1530639). The relaxed volume is 2.1% larger. In the measured cell, the relaxed fractional coordinates put every atom within 0.05 Å of its measured place."], "notes_on_the_results": {"notes": ["Relaxed CoSb₂O₆: space group P4_2/mnm, 18 atoms in the primitive cell, 11.38 Å³ per atom, 6.46 g/cm³", "Neighbours: Co has 6 O (2 at 2.02 and 4 at 2.04 Å) [CoO₆ octahedron, angles 78 to 102°]. Sb has 6 O (2 at 2.01, 2 at 2.02 and 2 at 2.03 Å) [SbO₆ octahedron, angles 79 to 101°]. O1 has 1 Co at 2.02 Å and 2 Sb at 2.03 Å. O2 has 2 Sb at 2.01 and 2.02 Å and 1 Co at 2.04 Å. The shortest Co–Sb distance is 3.12 Å and Sb–Sb 3.14 Å.", "Elemental O couldn't be calculated in AM05, so there is no formation energy.", "Magnetism: undecided, since the lowest states are too close to rank with confidence. One has a net moment of 3.1 μB per formula unit, and the results here are for another, which is antiferromagnetic, with no net moment. Spins are opposed in half of the Co–Co pairs at 4.67 Å and in half at 5.74 Å. The spins form (100) layers 2.3 Å apart, two up and two down. The moments within atomic spheres, whose radii are about 0.4 of each atom's shortest bond and so grow with it, are Co ±2.47, O1 ±0.05, O2 ±0.05 μB.", "This is the lowest state found from six collinear starts. On the structure relaxed from parallel spins, rougher runs with fewer k-points give the states these energies in meV per Co, by the share of Co–Co pairs that are opposed: this order (half at 4.67 Å and half at 5.74 Å), −9.5; parallel, 0; none at 4.67 Å and half at 5.74 Å, +8.7; all at 4.67 Å and half at 5.74 Å, +11.4. With the full k-points, and relaxed only where that promised a gain, this state lies 7.3 meV per Co below parallel spins. Relaxing this order promised next to no gain, so its structure is the one to which the parallel start relaxed. The list leaves out further states, from +18.2 up.", "Band gap (AM05): none, or under 0.05 eV, as the valence and conduction bands touch or nearly do. The density of states at the Fermi level, averaged over about 0.1 eV, is 0.24 per eV per atom."]}, "run_times": {"this_calculation": ["VASP, AM05 single point, 12 runs: from 39 s (18 atoms, 64 k-points, light settings) to 23 min (36 atoms, 108 k-points, spin-polarised) on 32 vCPUs, summing to 73 min.", "The learned potential PET-OMat, finite-difference Hessian to precondition DFT's relaxation, 2 runs (18 atoms): 11 to 13 s each on 4 vCPUs (AMD EPYC).", "VASP, AM05 relaxation, 2 runs (18 atoms, 100 k-points): 3.3 min (6 steps) and 4.2 min (spin-polarised, 4 steps) on 32 vCPUs.", "VASP, AM05 single point with band energies, 3 runs (36 atoms, 108 k-points, spin-polarised): from 30 min (bands at 23 k-points) to 38 min (bands at 61 k-points) on 32 vCPUs (AMD EPYC), summing to 99 min.", "Together these used 96 vCPU-hours."]}}